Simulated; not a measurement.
{"formula": "Co4(C2O4)(PO4)2·2H2O", "space_group": "P2_1/c", "property": "a calculation that gave no result", "of": {"calculation": "magnetocrystalline anisotropy", "settings": {"functional": "r2SCAN", "self-consistent": false}}, "method": {"name": "magnetocrystalline anisotropy, for the crystal as relaxed in r²SCAN+U+rVV10 (U = 2.3 eV on Co)", "program": "dft"}, "notes": ["The remaining notes are on the crystal's structure and ground state.", "In our tests on oxides, the gap in r²SCAN with a U missed measured ones by 0.5 eV on average, and was about as often too wide as too narrow.", "r²SCAN+U+rVV10 can choose the wrong magnetic order, or give one to a crystal that really has none."], "structure": {"cell": {"a": 7.822, "b": 4.757, "c": 15.298, "beta": 115.88}, "sites": [["Co", "4e", 0.0678, 0.0322, 0.3603], ["Co", "4e", 0.3877, 0.5299, 0.3026], ["H", "4e", 0.1341, 0.7362, 0.5161], ["H", "4e", 0.2901, 0.5268, 0.035], ["C", "4e", 0.432, 0.1236, 0.9926], ["P", "4e", 0.188, 0.5275, 0.6867], ["O", "4e", 0.0357, 0.6387, 0.5905], ["O", "4e", 0.1444, 0.6732, 0.767], ["O", "4e", 0.1847, 0.2056, 0.6919], ["O", "4e", 0.2109, 0.6682, 0.9879], ["O", "4e", 0.3314, 0.1994, 0.9058], ["O", "4e", 0.3879, 0.6406, 0.7092], ["O", "4e", 0.4325, 0.2322, 0.0671]], "relaxed_in": "r²SCAN+U+rVV10 (U = 2.3 eV on Co)", "starting_structure": "a measured one from the Crystallography Open Database"}, "ground_state": {"method": "r²SCAN+U+rVV10", "program": "dft", "energy_above_hull_meV_per_atom": 36, "magnetic_order": "antiferromagnetic"}, "notes_on_the_results": {"notes": ["The anisotropy is not settled, since the spins' response to spin–orbit coupling comes out unstable. An unstable response may be the method's fault, or the calculated collinear order may be no minimum."]}, "run_times": {"this_calculation": ["r²SCAN single point with force-theorem magnetic anisotropy, stopped by an error, 3 runs (52 atoms, 30 k-points, spin-polarised): 5.0 to 7.5 min each on 16 vCPUs (AMD EPYC), summing to 18 min."]}}